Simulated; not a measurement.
{"formula": "Sc3TaO7", "space_group": "C222_1", "property": "refractive index and optical absorption", "method": {"name": "r²SCAN by independent particles, moved to HSE06's gap, without excitons, local fields, phonons or spin–orbit coupling", "program": "dft", "known_error": "In our tests on 54 crystals with direct gaps over 1.2 eV, it missed the refractive index measured below the gap by 3% on average, while Abbe numbers were about a quarter too high, and absorption near the edge was often only half the measured."}, "notes": ["The onsets share the error of HSE06's gap. In our tests on 35 oxides of early transition metals to which it gave over 4 eV, HSE06's gap was always wider than the measured one, mostly an edge of absorption, by 1.0 eV on average.", "Coordinates of k are in the reciprocal axes of the conventional cell.", "The remaining notes are on the crystal's structure and ground state.", "In a wide-gap oxide of Ti, V, Nb, Ta, Mo or W, the gap in r²SCAN is typically 0 to 15% below the measured edge of absorption, by our tests."], "caution": "The crystal's structure or ground state is in some doubt; see the notes after the results.", "values": {"refractive_index_at_long_wavelengths": 2.08, "electronic_permittivity": 4.33, "refractive_index_at_589_nm": 2.13, "refractive_index_at_589_nm_by_polarisation": {"along a": 2.14, "along b": 2.16, "along c": 2.07}, "birefringence_at_long_wavelengths": 0.081, "birefringence_at_589_nm": 0.089, "abbe_number": 34, "onset_of_direct_absorption_at_1_per_μm_eV": 5.27, "onset_above_band_gap_eV": 0.18, "onset_of_direct_absorption_at_10_per_μm_eV": 5.65, "direct_absorption_at_589_nm_per_μm": 0, "efficiency_of_an_ideal_solar_cell_0.5_μm_thick_by_direct_absorption_percent": 0.0}, "structure": {"cell": {"a": 7.227, "b": 10.016, "c": 7.079}, "sites": [["Sc", "4a", 0.0466, 0, 0], ["Sc", "8c", 0.2302, 0.2649, 0.2396], ["Ta", "4a", 0.5034, 0, 0], ["O", "4b", 0, 0.1453, 0.25], ["O", "4b", 0, 0.417, 0.25], ["O", "4b", 0, 0.8743, 0.25], ["O", "8c", 0.1805, 0.367, 0.943], ["O", "8c", 0.2148, 0.3749, 0.5269]], "relaxed_in": "r²SCAN", "starting_structure": "a guess, made by putting other elements into another crystal's structure, and relaxing or resizing it with learned potentials"}, "ground_state": {"method": "r²SCAN", "program": "dft", "energy_above_hull_meV_per_atom": 95, "magnetic_order": "none"}, "notes_on_the_results": {"notes": ["Every transition is moved up by 1.12 eV, which makes the least direct gap 5.21 eV, as in HSE06. The band gap in HSE06 is 5.09 eV, and without phonons nothing is absorbed between the two.", "The transition across r²SCAN's least direct gap, at a point near k = (0.09, 0, 0), is forbidden or nearly so: its Kane energy 2|p|²/m is under 0.01 eV. The first transition at that point whose mean Kane energy is 1 eV or more lies 0.24 eV higher.", "Some polarisation reaches 1 per μm at 5.24 eV, and at 5.41 eV all of them do, a spread of 0.16 eV. By axis, it is first reached at 5.39 eV along a, 5.24 eV along b and 5.41 eV along c.", "Up to 12 eV, the mean ε₂, smoothed, has peaks of 7.2 at 7.6 eV and 7.4 at 9.3 eV.", "The remaining notes are on the crystal's structure and ground state.", "Learned potentials relaxed some other structures of this formula and put them higher, and DFT didn't calculate them, so one may still be lower."]}, "run_times": {"this_property": ["HSE06 single point with band energies (22 atoms, 3×3×3 k-mesh, bands at 7 k-points): 32 s on 16 vCPUs (AMD EPYC).", "r²SCAN single point with independent-particle optics, 2 runs (22 atoms, 60 k-points): 45 s (1 k-point for the optics, 76 empty bands) and 10 min (99 empty bands) on 4 vCPUs (AMD EPYC).", "Together these used 51 vCPU-minutes."]}}